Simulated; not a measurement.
{"formula": "LaAu2Ge2", "space_group": "I4/mmm", "property": "sound speeds, the Debye temperature, and rough estimates of the thermal conductivity", "method": {"name": "Christoffel's equation for sound, starting from the crystal as relaxed in BLYP", "program": "dft", "in_general": "The elastic constants, from strained cells in the ground state's own method, give the speeds and the Debye temperature. Cahill's model gives the conductivity of a glass, and Slack's formula a rough one for the crystal, with no scattering calculated and the anharmonicity guessed from Poisson's ratio. In our test on 51 measured crystals, with r²SCAN's elastic constants, Slack's was typically off by a factor of 2.6, either way. The ground state's own program gives the stresses. Our own scripts fit the elastic constants to them, and apply the published formulas."}, "structure": {"cell": {"a": 4.684, "c": 10.566}, "sites": [["La", "2a", 0, 0, 0], ["Au", "4d", 0, 0.5, 0.25], ["Ge", "4e", 0, 0, 0.3798]], "relaxed_in": "BLYP", "starting_structure": "a calculated one from the Alexandria database"}, "values": {"longitudinal_sound_speed_of_a_polycrystal_in_km/s": null, "shear_sound_speed_of_a_polycrystal_in_km/s": null, "Debye_mean_of_the_sound_speeds_in_km/s": null, "highest_sound_speed_in_any_direction_in_km/s": null, "lowest_sound_speed_in_any_direction_in_km/s": null, "acoustic_impedance_of_a_polycrystal_in_MRayl": null, "Debye_temperature_from_the_elastic_constants_in_K": null, "least_lattice_thermal_conductivity_at_300_K_by_Cahill's_model_in_W/(m_K)": null, "lattice_thermal_conductivity_at_300_K_by_Slack's_formula_in_W/(m_K)": null}, "notes_on_the_results": {"notes": ["Sound, from the elastic constants by the DFT code's BLYP: not settled. Two cells with opposite strains lie on average 4.81 meV per atom lower than they would if their stress were linear in the strain, so the stresses give no reliable elastic constants. That happens where a strain of that size tips the atoms towards another arrangement."]}, "run_times": {"this_calculation": ["BLYP relaxation in a fixed cell for the elastic constants, 5 runs (5 atoms, 15×15×15 k-mesh): from 27 s (3 steps) to 4.5 min (13 steps) on 16 vCPUs, summing to 8.9 min.", "BLYP single point for the elastic constants (5 atoms, 15×15×15 k-mesh): 12 s on 4 vCPUs (AMD EPYC).", "Together these used 2.4 vCPU-hours."]}}